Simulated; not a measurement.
{"formula": "MnAl", "space_group": "P4/mmm", "property": "altermagnetism and spin splitting", "method": {"name": "r²SCAN", "program": "dft", "known_error": "Its classing of a given order agreed with a second analysis for all 137 antiferromagnets in our tests, so it is as sure as the calculated order and structure."}, "notes": ["The remaining notes are on the crystal's structure and ground state.", "r²SCAN can give a metal moments that are too large, or that the real one lacks, and can choose the wrong order.", "r²SCAN's large moments on Mn made several metals' volumes over 5% too large in our tests."], "values": {"is_altermagnet": false, "largest_spin_moment_within_a_sphere_μB": 3.16}, "measured": ["Measured on MnAl (τ, P4/mmm): ordered moment 1.94 μB (for Mn)."], "structure": {"cell": {"a": 2.786, "c": 3.578}, "sites": [["Mn", "1a", 0, 0, 0], ["Al", "1d", 0.5, 0.5, 0.5]], "relaxed_in": "r²SCAN", "starting_structure": "a calculated one from the Materials Project"}, "ground_state": {"method": "r²SCAN", "program": "dft", "energy_above_hull_meV_per_atom": 0, "magnetic_order": "antiferromagnetic"}, "notes_on_the_results": {"notes": ["In the calculated order, spins are parallel out to 2.79 Å, and opposed in all of the Mn–Mn pairs at 3.58 Å and in none at 3.94 Å. The real crystal's pattern can be another.", "It isn't an altermagnet, since a translation takes one spin's atoms to the other's, which makes the two spins' bands the same at every k-point. None of the orders that were searched is one."]}}